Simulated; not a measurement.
{"formula": "Rb3AuHCl", "space_group": "P2_1/m", "property": "spin–orbit splittings at the band edges", "method": {"name": "r²SCAN with spin–orbit coupling", "program": "dft", "known_error": "In our tests on 11 semiconductors with no atom heavier than tellurium, r²SCAN's split-off energies were typically 5% under the measured ones (in Carrier and Wei, arXiv:cond-mat/0403409), while its gaps are usually too narrow, and its spin splittings have had only one test against measurement (Sakano et al., arXiv:1205.3005)."}, "notes": ["The bands, and so the gap, were made self-consistent with spin–orbit coupling, with no atom moved.", "The crystal has an inversion, which with time reversal keeps every level twofold, so no band's spins are split.", "Coordinates of k are in the reciprocal axes of the conventional cell.", "The remaining notes are on the crystal's structure and ground state.", "In our tests on compounds of Rh, Ir, Pd, Pt or Au with oxygen or a halogen, the gap in r²SCAN+rVV10 was typically 30 to 50% narrower than HSE06's, which may itself be too wide."], "structure": {"cell": {"a": 7.912, "b": 4.504, "c": 11.734, "beta": 102.14}, "sites": [["Rb", "2e", 0.0433, 0.25, 0.1706], ["Rb", "2e", 0.2193, 0.25, 0.5185], ["Rb", "2e", 0.5632, 0.25, 0.174], ["Au", "2e", 0.6491, 0.25, 0.6784], ["H", "2e", 0.8724, 0.25, 0.3596], ["Cl", "2e", 0.2372, 0.25, 0.9508]], "relaxed_in": "r²SCAN+rVV10", "starting_structure": "a calculated one from the Alexandria database"}, "values": {"r²SCAN_gap_without_the_coupling_eV": 2.59, "r²SCAN_gap_with_the_coupling_eV": 2.52, "valence_top_at": "near k = (0.37, 0.42, −0.12)", "conduction_bottom_at": "Γ", "valence_spin_splitting_meV": 0, "valence_spin_splitting_coefficient_α_eV_Å": 0, "conduction_spin_splitting_meV": 0, "conduction_spin_splitting_coefficient_α_eV_Å": 0}, "ground_state": {"method": "r²SCAN+rVV10", "program": "dft", "energy_above_hull_meV_per_atom": 59, "magnetic_order": "none"}, "notes_on_the_results": {"notes": ["Without the coupling, neither edge is a threefold level that lies clear of the other bands, so no split-off energy is given."]}, "run_times": {"this_property": ["r²SCAN single point, 2 runs (12 atoms): 9 s (24 k-points) and 19 s (96 k-points) on 4 vCPUs (Intel Xeon).", "r²SCAN single point with band energies (12 atoms, 24 k-points, bands at 69 k-points): 8 s on 16 vCPUs (Intel Xeon).", "r²SCAN single point with band energies, 3 runs (12 atoms, 24 k-points): from 10 s (bands at 6 k-points) to 12 s (bands at 25 k-points) on 4 vCPUs (Intel Xeon), summing to 33 s.", "r²SCAN+SOC single point with band energies (12 atoms, 24 k-points, with a search for the band edges over many further k-points): 18 s on 16 vCPUs (Intel Xeon).", "Together these used 11 vCPU-minutes."]}}